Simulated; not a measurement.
{"formula": "ScZrZn4", "space_group": "Immm", "property": "electric field gradients and quadrupole couplings", "method": {"name": "r²SCAN", "program": "dft", "known_error": "In our tests on 74 crystals, 83 quadrupole couplings of various elements lay typically 10% from the measured ones, and within 25% four times in five, though small ones can be far off."}, "notes": ["The gradients are for atoms at rest. Vzz is the tensor's principal value of largest size. A coupling is the size of eQVzz/h, for the isotope's tabulated quadrupole moment Q (Stone, IAEA, INDC(NDS)-0833, 2021)."], "caution": "Some of these results are doubtful; see the notes after them.", "values": {"sites": {"Sc": {"Vzz_1e21_V_per_m2": -4.56, "asymmetry": 0.23, "Vzz_axis": "along b (towards a neighbouring Zr)", "isotope": "45Sc", "quadrupole_coupling_size_MHz": 24.3, "highest_NQR_line_MHz": 5.17}, "Zr": {"Vzz_1e21_V_per_m2": -5.72, "asymmetry": 0.24, "isotope": "91Zr", "quadrupole_coupling_size_MHz": 24.3, "highest_NQR_line_MHz": 7.22}, "Zn": {"Vzz_1e21_V_per_m2": 6.49, "asymmetry": 0.0, "isotope": "67Zn", "quadrupole_coupling_size_MHz": 19.2, "highest_NQR_line_MHz": 5.75}}}, "structure": {"cell": {"a": 4.298, "b": 6.377, "c": 7.462}, "sites": [["Sc", "2a", 0, 0, 0], ["Zr", "2d", 0.5, 0, 0.5], ["Zn", "8l", 0, 0.2413, 0.3329]], "relaxed_in": "r²SCAN", "starting_structure": "a calculated one from the Alexandria database"}, "ground_state": {"method": "r²SCAN", "program": "dft", "energy_above_hull_meV_per_atom": 17, "magnetic_order": "none"}, "notes_on_the_results": {"notes": ["At Zr and Zn, a coarser mesh of k-points may change the gradient by up to a quarter, or by 0.04 × 10²¹ V/m² where it is small."]}, "run_times": {"this_property": ["r²SCAN single point with electric field gradients, 2 runs (6 atoms): 10 s (2,025 k-points) and 17 s (4,608 k-points) on 16 vCPUs (AMD EPYC)."]}}